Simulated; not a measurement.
{"formula": "NaNi(SO4)F", "space_group": "C2/c", "property": "refractive index and optical absorption", "method": {"name": "r²SCAN+U by independent particles, moved to HSE06's gap, without excitons, local fields, phonons or spin–orbit coupling", "program": "dft", "known_error": "We have no test on magnets, and in our tests on 54 other crystals with direct gaps over 1.2 eV, it missed the refractive index measured below the gap by 3% on average."}, "notes": ["In a magnet one shift for all transitions is crude, and those within an ion's own shell, which colour many such crystals, are missing.", "The onsets share the error of HSE06's gap. In our tests on 44 magnetic insulators of 3d metals, HSE06 missed the measured gap, mostly an edge of absorption, by 0.7 eV on average, and was usually too wide.", "The remaining notes are on the crystal's structure and ground state.", "In our tests on oxides of divalent Mn or Ni, the gap in r²SCAN with a U was mostly too narrow, by up to 1.8 eV.", "r²SCAN+U can choose the wrong magnetic order, or give one to a crystal that really has none."], "structure": {"cell": {"a": 6.593, "b": 8.536, "c": 7.094, "beta": 114.74}, "sites": [["Na", "4e", 0, 0.3365, 0.25], ["Ni", "4a", 0, 0, 0], ["S", "4e", 0, 0.6824, 0.25], ["O", "8f", 0.1068, 0.2186, 0.6447], ["O", "8f", 0.1682, 0.4206, 0.906], ["F", "4e", 0, 0.0864, 0.25]], "relaxed_in": "r²SCAN+U (U = 2.4 eV on Ni)", "starting_structure": "a calculated one from the Materials Cloud three-dimensional crystals database, as copied in the data set Massive Atomic Diversity"}, "values": {"refractive_index_at_long_wavelengths": 1.61, "electronic_permittivity": 2.6, "refractive_index_at_589_nm": 1.63, "refractive_index_at_589_nm_by_polarisation": {"at 10° from a": 1.61, "at 35° from c": 1.63, "along b": 1.64}, "birefringence_at_long_wavelengths": 0.02, "birefringence_at_589_nm": 0.022, "abbe_number": 67, "onset_of_direct_absorption_at_1_per_μm_eV": 5.84, "onset_above_band_gap_eV": 0.08, "onset_of_direct_absorption_at_10_per_μm_eV": 6.26, "direct_absorption_at_589_nm_per_μm": 0, "efficiency_of_an_ideal_solar_cell_0.5_μm_thick_by_direct_absorption_percent": 0.0}, "ground_state": {"method": "r²SCAN+U", "program": "dft", "energy_above_hull_meV_per_atom": 0, "magnetic_order": "antiferromagnetic"}, "notes_on_the_results": {"notes": ["Every transition is moved up by 1.25 eV, which makes the least direct gap 5.79 eV, as in HSE06. The band gap in HSE06 is 5.76 eV, and without phonons nothing is absorbed between the two.", "The transition across r²SCAN+U's least direct gap is weak: its Kane energy 2|p|²/m is 0.04 eV, as a mean over polarisations. No transition at that point up to 3.0 eV higher has a mean Kane energy of 1 eV.", "Some polarisation reaches 1 per μm at 5.80 eV, and at 6.11 eV all of them do, a spread of 0.31 eV. The first polarisation lies along b and the last at 6° from c, 90° apart. In between, the strongest absorption falls back to 0.99 per μm, at 6.00 eV.", "Up to 13 eV, the mean ε₂, smoothed, has peaks of 0.98 at 6.6 eV, 0.52 at 8.2 eV and 3.5 at 11.4 eV."]}, "run_times": {"this_property": ["HSE06 single point with band energies (32 atoms, 20 k-points, bands at 8 k-points, spin-polarised): 71 s on 16 vCPUs (AMD EPYC).", "r²SCAN+U single point with independent-particle optics, 2 runs (32 atoms, 120 k-points, spin-polarised): 66 s (1 k-point for the optics, 75 empty bands) and 26 min (104 empty bands) on 16 vCPUs (AMD EPYC).", "Together these used 7.5 vCPU-hours."]}}